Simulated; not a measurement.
{"step": "SiHBr2* → SiBr2* + H*", "face": "Mo₅Si₃(110)", "about": "Part of a network of reactions for the thermal atomic layer deposition of Mo5Si3 on itself. The slab was cut from the crystal at rev-vdW-DF2's lattice (a = 9.661, c = 4.905 Å), and is 6.8 Å thick, with its lowest 39% of atoms held and Si outermost. In rev-vdW-DF2 it had the lowest surface energy of 18 endings of 3 low-index faces that aren't polar, each in its smallest cell, at chemical potentials midway between those of the film's equilibria with its two neighbouring solids. In rev-vdW-DF2's tests of this slab with Cl, CO and an adatom, a finer k-mesh than the energies' moved an energy of adsorption by up to 0.01 eV (0.7%), a wider cell (where the site was the same) by 0.010 eV (0.5%), and more held layers by 0.11 eV (5.8%), where the percentages are of those energies' mean size.", "method": "Plane-wave PAW DFT in our DFT code. rev-vdW-DF2 made the structures and vibrations, from starts that learned potentials proposed, and r²SCAN+rVV10, optB88-vdW and RPBE are single points on those structures. optB88-vdW is close kin to rev-vdW-DF2, so their agreement shows little, and RPBE has no dispersion, so it binds large fragments too weakly. A star marks what is adsorbed. Each fragment is alone in its cell on a clean face, where a film that grows is crowded and rough. Energies are electronic, with no zero-point energy unless they say so. The slab is Mo30Si24, with its lowest 21 atoms held, in a cell of 1.01 nm² by 22.5 Å, with a dipole correction. Its k-mesh is 2×2 shifted for structures and 3×3 for energies, which are extrapolated from a Gaussian smearing of 0.2 eV. Each energy had a search for lower electronic states. rev-vdW-DF2's also tested for a magnet, and the other methods have spin only where it found one. Wavenumbers are with the slab held still, so by the reduced mass the stretch of a bond to one of its atoms is too low, by up to about half where that atom is much the lighter. Reactants and products are each at their lowest found, and apart, from runs that aren't among those timed here. Atoms count as bonded within 1.22 times the sum of their covalent radii plus 0.1 Å, and hollows of different stacking aren't told apart.", "search": "The learned potential PET-MAD began 18 scans and 40 guesses with the bonds half made, and refined the lowest, which it also tried at 24 other places. Another learned potential climbed from 32 copies of the lowest tops. DFT tried 2 of the lowest paths, and a lower one may exist. Moves between sites and conformers are taken to be faster than the step. One calculator jumped between all these structures, which is the likely cause of any warning on its trajectory's energy.", "known_errors": ["Against 15 barriers of small molecules on Ru, Rh, Ir and NiAl, derived from measurements (three are those of functionals that match molecular beams, one of them RPBE), the mean absolute error was 0.41 eV (46% of the mean size) in rev-vdW-DF2, 0.50 (55%) in r²SCAN+rVV10, 0.35 (39%) in optB88-vdW and 0.16 (18%) in RPBE. On average rev-vdW-DF2 put the 7 from the gas 0.56 eV (77%) too low, the 5 splittings on the surface 0.29 eV (31%) too low and the 3 recombinations 0.28 eV (22%) too high. In rev-vdW-DF2, 29 differences between them of over 0.2 eV (0.87 on average) were 58% off, and 86% had the right sign. So rev-vdW-DF2 missed our pass mark (0.2 eV and 25%, with differences under 50% off and 85% right in sign). RPBE met it. Trends between faces are barely tested. No measured case had a halogen, a precursor or a large ligand, or was on Mo or a silicide.", "A random 162 steps were searched again on PET-MAD alone, about three times as hard and from another seed. In rev-vdW-DF2 its top was over 0.1 eV lower (about 14% of a typical barrier) in 24, and that much higher in 11. Only 10 of the lower ones were converged saddles that lead to the products, and those were at most 0.5 eV lower.", "As a test of the program alone, VASP made r²SCAN+rVV10 single points on the same structures for 1099 steps of smaller fragments without spin. Its barriers differed from our DFT code's by a mean 0.004 eV (0.6% of their mean size), and by at most 0.03."], "outcome": "The top is a saddle that was converged on DFT's forces, with a negative curvature along its mode. DFT relaxations from its two sides gave the structures before and after it. Those could stop at 0.05 eV/Å, so either may be a shelf and no true minimum.", "top_above_the_reactants_eV": {"rev-vdW-DF2": 0.7, "r²SCAN+rVV10": 0.74, "optB88-vdW": 0.69, "RPBE": 0.72, "range": "0.05 eV, 7% of their mean size (0.05 eV without RPBE)"}, "reaction_energy_eV": {"rev-vdW-DF2": -0.14, "r²SCAN+rVV10": -0.14, "optB88-vdW": -0.14, "RPBE": -0.12, "range": "0.02 eV, 15% of their mean size (0.00 eV without RPBE)", "signs": "agree"}, "rates": {"about": "By transition-state theory, at kT/h over the highest in free energy of the top and the two sides, with no tunnelling, diffusion or count of equivalent paths. Where two fragments meet, a constant is per site, and is to be multiplied by both coverages. The adsorbate's atoms vibrate harmonically on a rigid slab, with imaginary modes and those under 50 cm⁻¹ raised to that, which understates the entropy of what is loosely bound.", "°C": [200, 300, 400], "forward": {"rev-vdW-DF2_zero_point_change_to_the_top_eV": -0.06, "rev-vdW-DF2_prefactor_over_the_top_at_300_°C_per_s": "1.2e+13", "log10_rate_constant_per_s": {"rev-vdW-DF2": [6.2, 7.5, 8.4], "r²SCAN+rVV10": [5.8, 7.1, 8.1], "optB88-vdW": [6.3, 7.5, 8.4], "RPBE": [6.0, 7.3, 8.2], "range": [0.5, 0.4, 0.3], "range_without_RPBE": [0.5, 0.4, 0.3]}}, "backward": {"rev-vdW-DF2_zero_point_change_to_the_top_eV": -0.03, "rev-vdW-DF2_prefactor_over_the_top_at_300_°C_per_s": "9.5e+12", "log10_rate_constant_per_s": {"rev-vdW-DF2": [4.3, 5.9, 7.0], "r²SCAN+rVV10": [3.9, 5.6, 6.7], "optB88-vdW": [4.4, 5.9, 7.0], "RPBE": [4.2, 5.8, 6.9], "range": [0.5, 0.3, 0.3], "range_without_RPBE": [0.5, 0.3, 0.3]}}}, "in_rev-vdW-DF2": {"apart": {"SiHBr2*": "Si to 2 Mo; H to 1 Mo", "SiBr2*": "Si to 2 Mo", "H*": "H to 2 Mo"}, "along_the_path": {"before": {"eV_against_the_top_on_the_structures_mesh": -0.66, "parting_Si2–H3_Å": 1.64, "bonded": "Si to 2 Mo; H to 1 Mo"}, "top": {"eV_against_the_top_on_the_structures_mesh": 0.0, "parting_Si2–H3_Å": 2.78, "bonded": "Si to 2 Mo; H to 1 Si"}, "after": {"eV_against_the_top_on_the_structures_mesh": -0.49, "parting_Si2–H3_Å": 3.73, "bonded": "Si to 2 Mo; H to 1 Si"}}, "at_the_top": {"bonds_to_the_slab_Å": {"Si2–Mo(s)": [2.48, 2.51], "H3–Si(s)": [1.53]}, "own_bonds_Å": {"Br1–Si2": 2.28, "Si2–Br4": 2.27}, "bader_charge_e": -0.82, "bader_charges_e": {"Br1": -0.64, "Si2": 1.0, "H3": -0.54, "Br4": -0.64}, "work_function_eV": {"clean": 4.92, "with_it": 5.35}, "d_band_centre_of_the_bonded_atoms_when_clean_eV": -0.32, "largest_move_of_a_slab_atom_Å": 0.18, "wavenumbers_cm-1": "630i 23 38 43 80 84 157 224 378 430 583 1864", "structure_Å": "Br1 0.00 0.00 2.67; Si2 -1.29 1.18 1.20; H3 -2.16 -1.46 1.10; Br4 -2.61 2.44 2.56; Mo(s) -0.29 2.07 -0.89; Mo(s) -2.21 0.03 -0.84; Si(s) -2.69 -2.44 0.04"}}, "run_times": ["a search for a fragment's poses with the learned potential PET-MAD (58 atoms): 415 s on 16 vCPUs (Intel Xeon).", "a search for a step's saddles with the learned potential PET-MAD (58 atoms): 644 s on 16 vCPUs (Intel Xeon).", "rev-vdW-DF2 search for a saddle and its ends in our DFT code, with the learned potential PET-MAD choosing the steps (58 atoms): 582 s on 16 vCPUs (Intel Xeon).", "rev-vdW-DF2 relaxation of a slab in our DFT code (54 atoms): 20 s on 16 vCPUs (AMD EPYC).", "rev-vdW-DF2 single point on a slab in our DFT code, with a search for lower electronic states, 3 runs (54 to 58 atoms): 14 to 202 s each on 16 vCPUs (AMD EPYC, Intel Xeon).", "r²SCAN+rVV10 single point on a slab in our DFT code, with a search for lower electronic states, 2 runs (54 to 58 atoms): 75 to 105 s each on 16 vCPUs (AMD EPYC, Intel Xeon).", "optB88-vdW single point on a slab in our DFT code, with a search for lower electronic states, 2 runs (54 to 58 atoms): 19 to 64 s each on 16 vCPUs (AMD EPYC).", "RPBE single point on a slab in our DFT code, with a search for lower electronic states, 2 runs (54 to 58 atoms): 16 to 31 s each on 16 vCPUs (AMD EPYC).", "searches for saddles and their ends with a learned potential, and not DFT (58 atoms): 22 s on one shared H100.", "rev-vdW-DF2 force constants of an adsorbate by finite differences in our DFT code (58 atoms): 249 s on 16 vCPUs (AMD EPYC)."]}